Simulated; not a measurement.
{"formula": "Ti2VPt", "space_group": "Ama2", "property": "altermagnetism and spin splitting", "method": {"name": "r²SCAN", "program": "dft", "known_error": "Its classing of a given order agreed with a second analysis for all 137 antiferromagnets in our tests, so it is as sure as the calculated order and structure."}, "notes": ["In the calculated order, spins are parallel out to 3.01 Å, and opposed in all of the V–V pairs at 4.64 Å and in 2/3 at 4.95 Å. The real crystal's pattern can be another.", "The values leave out spin–orbit coupling.", "The remaining notes are on the crystal's structure and ground state.", "r²SCAN can give a metal moments that are too large, or that the real one lacks, and can choose the wrong order."], "structure": {"cell": {"a": 4.947, "b": 7.007, "c": 7.002}, "sites": [["Ti", "4a", 0, 0, 0], ["Ti", "4b", 0.25, 0.1248, 0.3802], ["V", "4b", 0.25, 0.3774, 0.129], ["Pt", "4b", 0.25, 0.252, 0.752]], "relaxed_in": "r²SCAN", "starting_structure": "a calculated one from the Open Quantum Materials Database"}, "values": {"is_altermagnet": false, "largest_spin_moment_within_a_sphere_μB": 1.05}, "ground_state": {"method": "r²SCAN", "program": "dft", "energy_above_hull_meV_per_atom": 0, "magnetic_order": "antiferromagnetic"}, "notes_on_the_results": {"notes": ["It isn't an altermagnet, since a translation takes one spin's atoms to the other's, which makes the two spins' bands the same at every k-point. None of the orders that were searched is one."]}}